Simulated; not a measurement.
{"formula": "SrMgIrGe2", "space_group": "I-4m2", "property": "relaxed structure and formation energy", "method": {"name": "r²SCAN", "program": "dft", "known_error": "On alloys and other crystals with few anions or none in our tests, it missed measured formation enthalpies by 0.05 eV per atom and volumes by 1.5% on average. Its competing phases and elements may have used any of our builds. Put on one zero, their energies agreed within 0.13 meV per atom in nine of ten, but about one magnetic run in fifty ended in another state."}, "notes": ["A learned potential took the relaxation's first steps, and DFT finished it. No distortion of lower symmetry was looked for, except any that an order of spins or orbitals brings, so the crystal may be unstable against one.", "The values with spin–orbit coupling rest on a further run, with no atom moved. All the others leave it out.", "The hull is built from a list of measured and predicted phases of these elements, in the same method. Most of those were relaxed by a learned potential and then loosely by DFT, which in a few left the potential's cell as it was.", "In our tests the cohesive energies of 22 transition metals missed by 0.4 eV per atom on average, and a compound carries its elements' errors in proportion.", "The states at the Fermi level are averaged over about 0.1 eV.", "The formation energy is relative to fcc Sr (ferromagnetic in r²SCAN, unlike the real metal; the moments lower that metal by about 8 meV per Sr atom), hcp Mg, fcc Ir and diamond Ge.", "Our list of phases has no other structure of this formula, so none was compared."], "structure": {"cell": {"a": 4.23, "c": 11.281}, "sites": [["Sr", "2a", 0, 0, 0], ["Mg", "2c", 0, 0.5, 0.25], ["Ir", "2d", 0, 0.5, 0.75], ["Ge", "4e", 0, 0, 0.3804]], "relaxed_in": "r²SCAN", "before_relaxation": {"source": "a calculated one from the Open Quantum Materials Database", "space_group": "I-4m2", "cell": {"a": 4.244, "c": 11.375}, "sites": [["Sr", "2a", 0, 0, 0], ["Mg", "2c", 0, 0.5, 0.25], ["Ir", "2d", 0, 0.5, 0.75], ["Ge", "4e", 0, 0, 0.3809]]}}, "values": {"formation_energy_eV_per_atom": -0.52, "energy_above_hull_meV_per_atom": 103, "cohesive_energy_eV_per_atom": 4.2, "band_gap_eV": 0.0, "states_at_fermi_level_per_eV_per_atom": 0.62, "unenhanced_sommerfeld_coefficient_mJ_per_K2_per_mol_of_atoms": 1.47, "density_g_per_cm3": 7.39, "volume_Å3_per_atom": 20.19, "magnetic_order": "none", "formation_energy_with_spin_orbit_eV_per_atom": -0.517, "band_gap_with_spin_orbit_eV": 0.0, "states_at_fermi_level_with_spin_orbit_per_eV_per_atom": 0.66, "dimensions_of_bonding": 3, "is_polar": false, "nearest_neighbours_Å": {"Ir–Ge": 2.58, "Mg–Ge": 2.58, "Sr–Ge": 3.28}, "neighbours": {"Sr": "8 Ge at 3.28 Å, 4 Mg at 3.53 Å and 4 Ir at 3.53 Å", "Mg": "4 Ge at 2.58 Å, 4 Ir at 2.99 Å and 4 Sr at 3.53 Å", "Ir": "4 Ge at 2.58 Å, 4 Mg at 2.99 Å and 4 Sr at 3.53 Å", "Ge": "2 Mg at 2.58 Å, 2 Ir at 2.58 Å, 1 Ge at 2.70 Å and 4 Sr at 3.28 Å"}, "lowest_mixture_of_other_formulas": [{"formula": "SrIr2Ge2", "space_group": "I4/mmm", "share_of_atoms": 0.5, "formation_energy_eV_per_atom": -0.721, "structure_is_from": "the Materials Project"}, {"formula": "SrMg2Ge2", "space_group": "I4/mmm", "share_of_atoms": 0.5, "formation_energy_eV_per_atom": -0.526, "structure_is_by_analogy": true}], "energy_above_that_mixture_meV_per_atom": 103}, "notes_on_the_results": {"notes": ["No lower state came from starting with parallel or opposed spins."]}, "run_times": {"relaxation_and_ground_state": ["The learned potential PET-MAD, first guess at the structure, which DFT may not use (5 atoms): 10 s on 4 vCPUs (Intel Xeon).", "r²SCAN single point, 9 runs: from 4 s (5 atoms, 576 k-points, light settings) to 42 s (10 atoms, 200 k-points, spin-polarised, light settings) on 4 vCPUs, summing to 2.0 min.", "r²SCAN single point (10 atoms, 288 k-points, spin-polarised, light settings): 8 s on 16 vCPUs (AMD EPYC).", "r²SCAN relaxation (5 atoms, 400 k-points, 5 steps): 11 s on 4 vCPUs (AMD EPYC).", "r²SCAN single point with band energies (5 atoms, 512 k-points, bands at 187 k-points): 12 s on 4 vCPUs (AMD EPYC).", "r²SCAN single point with density of states (5 atoms, 243 k-points, 1,944-point k-mesh for the density of states): 25 s on 4 vCPUs (Intel Xeon).", "r²SCAN+SOC single point with density of states (5 atoms, 243 k-points, 1,944-point k-mesh for the density of states): 15 s on 16 vCPUs (Intel Xeon).", "Together these used 18 vCPU-minutes."]}}